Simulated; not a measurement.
{"formula": "Sr2SnSe3F2", "space_group": "Pnma", "property": "dielectric response", "method": {"name": "r²SCAN perturbation theory, at 0 K", "program": "dft", "known_error": "In our tests against measurements, in r²SCAN, electronic permittivities of main-group and closed-shell compounds were typically 4% too high (65 crystals), and static ones under 20 were 4% off (85, mostly measured at room temperature)."}, "notes": ["The indices and the reflectance, at normal incidence, hold well below the gap and above the vibrations, and the polarisability is by Clausius and Mossotti's relation. A single permittivity is a mean over directions, and the single index and the reflectance follow from the mean electronic permittivity. The principal indices are listed lowest first, and the birefringence is their spread.", "Tensors have x along a and y in the plane of a and b, and a Born tensor is that of the atom at its site's listed position, with a row for each direction of the field. An element's sites are numbered in the structure's order.", "The listed frequencies are harmonic, at Γ and transverse, with each degenerate set given once. Stability away from Γ wasn't calculated.", "The values leave out spin–orbit coupling.", "The remaining notes are on the crystal's structure and ground state.", "The gap in r²SCAN is typically 20 to 30% too narrow, by our tests.", "With spin–orbit coupling a gap in r²SCAN is usually too narrow, so it needn't be nearer the real one than the gap without."], "caution": "Some of these results are doubtful; see the notes after them.", "values": {"static_permittivity": 11.7, "electronic_permittivity": 4.83, "ionic_permittivity": 6.84, "refractive_index": 2.2, "principal_refractive_indices": [2.13, 2.182, 2.276], "birefringence": 0.146, "reflectance_below_the_gap": 0.14, "electronic_polarisability_Å3_per_formula_unit": 24.6, "static_permittivity_tensor": [[11.2, 0, 0], [0, 13.9, 0], [0, 0, 9.98]], "electronic_permittivity_tensor": [[5.18, 0, 0], [0, 4.54, 0], [0, 0, 4.76]], "born_charges_e": [{"site": "Sr", "mean": 2.83, "tensor": [[2.59, -0.11, 0], [0.02, 3.29, -0.06], [0.02, 0.15, 2.59]]}, {"site": "Sn", "mean": 2.73, "tensor": [[3.37, 0, 0.69], [0, 2.06, 0], [-0.25, 0, 2.76]]}, {"site": "Se1", "mean": -1.49, "tensor": [[-2.07, 0, -0.31], [0, -0.74, 0], [-0.39, 0, -1.67]]}, {"site": "Se2", "mean": -1.72, "tensor": [[-1.83, -0.18, -0.04], [-0.12, -1.59, 0.09], [0.09, 0.38, -1.73]]}, {"site": "F", "mean": -1.73, "tensor": [[-1.41, 0, 0.02], [-0.01, -2.37, 0], [0.1, 0.02, -1.4]]}], "infrared_active_frequencies_cm-1": [40, 59, 64, 64, 73, 76, 81, 95, 95, 105, 108, 111, 112, 113, 114, 129, 159, 161, 171, 171, 190, 192, 192, 199, 201, 210, 212, 224, 232, 233, 238, 282, 306, 341], "permittivity_that_each_adds": [0.0, 0.01, 0.01, 0.93, 0.02, 0.02, 0.0, 0.86, 0.18, 0.13, 0.0, 0.03, 0.85, 0.34, 0.01, 0.02, 0.0, 0.01, 0.03, 0.0, 0.82, 0.83, 0.0, 0.01, 0.01, 0.17, 0.11, 0.01, 1.18, 0.12, 0.04, 0.0, 0.09, 0.0], "other_optical_frequencies_cm-1": [36, 38, 38, 51, 58, 62, 66, 68, 72, 74, 84, 84, 85, 85, 86, 93, 93, 95, 97, 97, 101, 109, 113, 117, 122, 125, 126, 127, 128, 129, 130, 141, 144, 159, 160, 172, 172, 190, 199, 202, 210, 212, 221, 221, 223, 223, 223, 232, 238, 243, 243, 245, 245, 256, 256, 282, 288, 288, 288], "highest_polar_longitudinal_frequency_cm-1": 341}, "structure": {"cell": {"a": 6.154, "b": 19.469, "c": 6.141}, "sites": [["Sr", "8d", 0.2458, 0.0688, 0.0042], ["Sn", "4c", 0.3517, 0.25, 0.4205], ["Se", "4c", 0.263, 0.25, 0.009], ["Se", "8d", 0.2418, 0.1301, 0.5122], ["F", "8d", 0.0013, 0.0007, 0.7465]], "relaxed_in": "r²SCAN", "starting_structure": "a measured one from the Crystallography Open Database"}, "ground_state": {"method": "r²SCAN", "program": "dft", "energy_above_hull_meV_per_atom": 0, "magnetic_order": "none"}, "notes_on_the_results": {"notes": ["The k-mesh may be coarse for the vibrations. It wasn't refined further, since a small error in their forces would change the static permittivity by under 4%.", "Of the 6.84 that the ions add to the mean permittivity, 1.18 comes from the vibration at 232 cm⁻¹ (kinetic energy 53% F, 24% Sn and 18% Se), 0.93 from that at 64 cm⁻¹ (70% Se and 27% Sr) and 0.86 from that at 95 cm⁻¹ (49% Se and 40% Sr). The polar vibrations' mean frequency, weighted by what each adds and taken over inverse squares, is 112 cm⁻¹.", "The lowest optical vibration's kinetic energy is 49% Sr and 41% Se, and the highest one's 84% F and 16% Sr.", "The structure's symmetry forbids piezoelectricity.", "The remaining notes are on the crystal's structure and ground state.", "The ground state's band edges weren't searched for again with spin–orbit coupling, so its gap with that may be too wide."]}, "run_times": {"this_property": ["r²SCAN DFPT Γ-point phonons, permittivity and Born charges with their ground state (32 atoms, 18 k-points, further k-points of its own for the field's response): 4.5 min on 16 vCPUs (AMD EPYC)."]}}